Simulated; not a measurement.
{"formula": "MgFeP4O12", "space_group": "C2/c", "property": "Bader charges", "method": {"name": "r²SCAN+U (U = 2.5 eV on Fe), with Bader's analysis of the density", "program": "our DFT code", "known_error": "In our tests on over 100 crystals, our DFT code's and VASP's mean charges of an element differed by 0.01 e in the median, and by about 0.3 e at most, in perchlorates, where our DFT code's match a calculation with all the electrons."}, "notes": ["Sites are numbered by element in the order of the structure's list, and are given only where an element's atoms differ by 0.05 e or more.", "A Bader charge is not an oxidation state: in a salt it's usually smaller, and in an alloy it also counts how the atoms share the space.", "Our own script averages the atoms' charges, and gives any maximum of the density on a bond between two like atoms of a non-metal or metalloid to those atoms.", "The remaining notes are on the crystal's structure and ground state.", "In our tests on oxides, the gap in r²SCAN with a U missed measured ones by 0.5 eV on average, and was about as often too wide as too narrow.", "r²SCAN+U can choose the wrong magnetic order, or give one to a crystal that really has none."], "structure": {"cell": {"a": 11.86, "b": 8.301, "c": 10.035, "beta": 119.12}, "sites": [["Mg", "4e", 0, 0.5497, 0.25], ["Fe", "4c", 0.25, 0.25, 0], ["P", "8f", 0.01, 0.2392, 0.4784], ["P", "8f", 0.1965, 0.009, 0.6957], ["O", "8f", 0.0316, 0.379, 0.4044], ["O", "8f", 0.0436, 0.2638, 0.9143], ["O", "8f", 0.0787, 0.1113, 0.1501], ["O", "8f", 0.1428, 0.1426, 0.5647], ["O", "8f", 0.198, 0.4241, 0.8185], ["O", "8f", 0.2284, 0.0788, 0.8452]], "relaxed_in": "r²SCAN+U (U = 2.5 eV on Fe)", "starting_structure": "a calculated one from the Materials Project"}, "values": {"mean_charges_e": {"Mg": 1.8, "Fe": 1.57, "P": 3.89, "O": -1.58}, "charges_of_unlike_sites_e": {"O1": -1.57, "O2": -1.57, "O3": -1.61, "O4": -1.6, "O5": -1.57, "O6": -1.54}, "mean_basin_volumes_Å3": {"Mg": 4.7, "Fe": 9.4, "P": 2.8, "O": 15.8}}, "ground_state": {"method": "r²SCAN+U", "program": "our DFT code", "energy_above_hull_meV_per_atom": 0, "magnetic_order": "antiferromagnetic"}, "run_times": {"this_property": ["Our DFT code, r²SCAN+U single point with Bader charges (36 atoms, 100 k-points, spin-polarised): 1.8 min on 16 vCPUs (AMD EPYC)."]}}